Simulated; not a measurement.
{"formula": "Pr3Cu3Sb4", "space_group": "I-43d", "property": "band gap", "method": {"name": "HSE06, without phonons or spin–orbit coupling, but for the values that name the coupling", "program": "our DFT code", "known_error": "We have no test on a narrow gap among heavy atoms with 4f electrons in the core, and in our tests on 56 compounds of Tl, Pb or Bi, HSE06 without spin–orbit coupling missed the measured gap by 0.5 eV on average, and was usually too wide."}, "notes": ["HSE06's band edges were sought on its k-mesh, at points where the ground state's bands lie at or near their edges, and where its own levels pointed to a narrower gap. So a place that symmetry doesn't fix is usually taken from those bands, and is only rough.", "Real 4f levels can lie within the gap, and absorb light below it.", "Coordinates of k are in the reciprocal axes of the conventional cell.", "The remaining notes are on the crystal's structure and ground state.", "Pr is calculated as trivalent, with its 4f electrons held in the core, so their moment and levels are left out. Its PAW file is pslibrary's, regenerated with an added f projector that was set by agreement with VASP.", "The ground state's values with spin–orbit coupling are our DFT code's without it, plus the changes that VASP finds in r²SCAN, since our DFT code can't add it with our PAW files that hold 4f electrons in the core."], "caution": "The crystal's structure or ground state is in some doubt; see the notes after the results.", "structure": {"cell": {"a": 9.803}, "sites": [["Pr", "12a", 0.375, 0, 0.25], ["Cu", "12b", 0.875, 0, 0.25], ["Sb", "16c", 0.0783, 0.0783, 0.0783]], "relaxed_in": "r²SCAN", "starting_structure": "a calculated one from the Materials Project"}, "values": {"band_gap_eV": 0.45, "gap_type": "indirect", "valence_top_at": "near k = (0.24, 0.05, 0)", "conduction_bottom_at": "Γ", "least_direct_gap_eV": 0.53, "least_direct_gap_at": "Γ", "band_gap_with_spin_orbit_eV": 0.35, "least_direct_gap_with_spin_orbit_eV": 0.46}, "ground_state": {"method": "r²SCAN", "program": "our DFT code", "energy_above_hull_meV_per_atom": 4, "band_gap_eV": 0.32, "band_gap_with_spin_orbit_eV": 0.22, "magnetic_order_without_4f_moments": "none"}, "notes_on_the_results": {"notes": ["At their nearest, the two edges' k-points lie 0.16 Å⁻¹ apart.", "The gap with spin–orbit coupling is HSE06's, less the 0.10 eV that the coupling takes from the gap in VASP's r²SCAN on this structure. That is only an estimate, and may be too wide, since VASP's band edges weren't searched for. The least direct gap with it is estimated in the same way. The coupling can't be added in our DFT code, since our PAW files with 4f electrons in the core are only scalar-relativistic.", "The coupling changes the ground state's gap, and its direct gaps on average, by so little that the bands are taken not to be inverted by it.", "The remaining notes are on the crystal's structure and ground state.", "The ground state's band edges weren't searched for again with spin–orbit coupling, so its gap with that may be too wide."]}, "run_times": {"this_property": ["Our DFT code, HSE06 single point with band energies (20 atoms, 32 k-points, bands at 1 k-point): 4.8 min on 16 vCPUs (AMD EPYC)."]}}